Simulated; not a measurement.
{"formula": "LiHgGaF6", "space_group": "P-31c", "property": "spin–orbit splittings at the band edges", "method": {"name": "r²SCAN with spin–orbit coupling", "program": "dft", "known_error": "In our tests on 11 semiconductors with no atom heavier than tellurium, r²SCAN's split-off energies were typically 5% under the measured ones (in Carrier and Wei, arXiv:cond-mat/0403409), while its gaps are usually too narrow, and its spin splittings have had only one test against measurement (Sakano et al., arXiv:1205.3005)."}, "notes": ["The bands, and so the gap, were made self-consistent with spin–orbit coupling, with no atom moved.", "The crystal has an inversion, which with time reversal keeps every level twofold, so no band's spins are split.", "The remaining notes are on the crystal's structure and ground state.", "The gap of a halide in r²SCAN is typically 25 to 35% too narrow, by our tests.", "With spin–orbit coupling a gap in r²SCAN is usually too narrow, so it needn't be nearer the real one than the gap without."], "values": {"r²SCAN_gap_without_the_coupling_eV": 3.34, "r²SCAN_gap_with_the_coupling_eV": 3.22, "valence_top_at": "Γ", "conduction_bottom_at": "Γ", "valence_spin_splitting_meV": 0, "valence_spin_splitting_coefficient_α_eV_Å": 0, "conduction_spin_splitting_meV": 0, "conduction_spin_splitting_coefficient_α_eV_Å": 0}, "structure": {"cell": {"a": 5.111, "c": 9.764}, "sites": [["Li", "2c", "1/3", "2/3", 0.25], ["Hg", "2b", 0, 0, 0], ["Ga", "2d", "2/3", "1/3", 0.25], ["F", "12i", 0.0156, 0.3712, 0.6416]], "relaxed_in": "r²SCAN", "starting_structure": "a calculated one from the Alexandria database"}, "ground_state": {"method": "r²SCAN", "program": "dft", "energy_above_hull_meV_per_atom": 0, "magnetic_order": "none"}, "notes_on_the_results": {"notes": ["Without the coupling, neither edge is a threefold level that lies clear of the other bands, so no split-off energy is given."]}, "run_times": {"this_property": ["r²SCAN+SOC single point with band energies (18 atoms, 48 k-points, with a search for the band edges over many further k-points): 13 s on 16 vCPUs (Intel Xeon)."]}}